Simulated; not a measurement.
{"formula": "CrCoNi6", "space_group": "Amm2", "property": "orbital make-up of the electronic states", "method": {"name": "r²SCAN, with Löwdin's projections of the states", "program": "our DFT code", "known_error": "In our tests on 61 crystals, our DFT code and VASP agreed within 0.05 eV on a centre and 1 point on a share nine times in ten, but another choice of orbitals often changes a share by 10 to 60% of itself, and typically moves a centre by 0.1 eV, or by 0.3 for an early metal's d and 0.7 for a metal's p."}, "notes": ["Our DFT code projects the states on free atoms' orbitals, made orthogonal by Löwdin's method, and our own script averages over energy, so counts and shares are approximate.", "A shell's centre is the mean energy of the middle 80% of its filled states, over all its element's atoms, and its marks are the means around their 10% and 90% points. Its count includes its share of the bonds, so a formally empty shell has one too.", "Energies are from the Fermi level, and states are counted down to −12 eV, or −17 for Cr 3d. A shell may have gaps between its marks, so its centre is a mean and needn't be a level. Weight in a distant band can pull a mark far out, and the centre too.", "Densities of states are of both spins, and are converged to about 5%, except beside narrow peaks and in dips. Those at the Fermi level are averaged over about 0.1 eV, so beside a steep edge they take in its tail.", "The rest of the states lies in shells that aren't named, such as most elements' outer s, or in no orbital, as between the atoms. Most metals' empty p shells aren't projected on, so their neighbours' counts and shares take in part of that weight.", "The remaining notes are on the crystal's structure and ground state.", "r²SCAN puts the magnetic metals Cr, Fe and Co too low in energy beside many of their compounds, so one that has been made can seem unstable, most of all where that element is among its competing phases.", "r²SCAN can give a metal moments that are too large, or that the real one lacks, and can choose the wrong order."], "structure": {"cell": {"a": 3.508, "b": 7.069, "c": 6.961}, "sites": [["Cr", "2a", 0, 0, 0], ["Co", "2b", 0.5, 0, 0.2535], ["Ni", "2a", 0, 0, 0.499], ["Ni", "2b", 0.5, 0, 0.7486], ["Ni", "4d", 0, 0.2492, 0.2499], ["Ni", "4e", 0.5, 0.252, 1.0001]], "relaxed_in": "r²SCAN", "starting_structure": "a calculated one from the Alexandria database"}, "values": {"filled_shells": {"Cr 3d": {"electrons_per_atom": 5.1, "centre_eV": -2.74, "lower_mark_eV": -4.9, "upper_mark_eV": -0.6}, "Co 3d": {"electrons_per_atom": 7.7, "centre_eV": -2.94, "lower_mark_eV": -4.8, "upper_mark_eV": -0.8}, "Ni 3d": {"electrons_per_atom": 8.8, "centre_eV": -2.31, "lower_mark_eV": -4.3, "upper_mark_eV": -0.8}}, "states_at_the_fermi_level_per_eV_per_atom": 1.0, "mean_states_per_eV_per_atom_in_ranges_from_the_fermi_level": {"−1.5 to 0 eV": 1.59, "−0.3 to 0 eV": 1.06, "0 to 0.3 eV": 1.15, "0 to 1.5 eV": 0.87}, "shares_at_the_fermi_level_percent": {"Ni 3d": 70, "Co 3d": 12, "Cr 3d": 11, "the rest": 7}, "states_at_the_fermi_level_per_eV_per_atom_of_its_element": {"Cr 3d": 0.89, "Co 3d": 0.99, "Ni 3d": 0.93}}, "ground_state": {"method": "r²SCAN", "program": "our DFT code", "energy_above_hull_meV_per_atom": 52, "magnetic_order": "ferrimagnetic"}, "notes_on_the_results": {"notes": ["Within 1.5 eV of the Fermi level the density of states, per eV and atom and averaged over about 0.1 eV, is highest (2.29) at −1.25 eV. Within 1.5 eV of the Fermi level it is lowest (0.56) at the upper end of that range."]}, "run_times": {"this_property": ["Our DFT code, r²SCAN single point with density of states (8 atoms, 490 k-points, 3,211-point k-mesh for the density of states, spin-polarised): 1.9 min on 16 vCPUs (AMD EPYC)."]}}